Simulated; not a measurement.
{"formula": "Ba2VO(PO4)2", "space_group": "C2/c", "property": "band gap and magnetic moments under pressure", "method": {"name": "r²SCAN+U (U = 1 eV on V), from cells of slightly less and more volume with the shape and atoms relaxed, at 0 K", "program": "dft", "known_error": "In our tests of r²SCAN on nine mostly stiff crystals without moments, the gap's dE/d ln V was on average 1.0 eV from the measured one and its dE/dP 7 meV per GPa, though a soft crystal's error per GPa can be many times that, and those tests say nothing of a magnet's slopes."}, "notes": ["The remaining notes are on the crystal's structure and ground state.", "A measured crystal that otherwise matches it is reported with a distortion to a lower symmetry, which the calculated one lacks.", "r²SCAN+U can choose the wrong magnetic order, or give one to a crystal that really has none.", "A U can give moments to a compound with one d electron that really has none, as it does the metal SrVO₃, and VO₂, whose ions really pair."], "caution": "Some of these results are doubtful; see the notes after them.", "structure": {"cell": {"a": 17.633, "b": 5.483, "c": 9.453, "beta": 110.28}, "sites": [["Ba", "8f", 0.1628, 0.0183, 0.3271], ["V", "4e", 0, 0.5655, 0.25], ["P", "8f", 0.1306, 0.4687, 0.5743], ["O", "4e", 0, 0.8626, 0.25], ["O", "8f", 0.0557, 0.4008, 0.4351], ["O", "8f", 0.1037, 0.4867, 0.7149], ["O", "8f", 0.1693, 0.2901, 0.0581], ["O", "8f", 0.1909, 0.2571, 0.6016]], "relaxed_in": "r²SCAN+U (U = 1 eV on V)", "starting_structure": "a measured one from the Crystallography Open Database"}, "values": {"gap_slope_with_pressure_meV_per_GPa": 12.5, "gap_slope_with_log_volume_eV": -0.7, "least_direct_gap_slope_with_log_volume_eV": -0.79, "log_moment_slope_with_log_volume": 0.09, "hydrostatic_bulk_modulus_GPa": 56.0}, "ground_state": {"method": "r²SCAN+U", "program": "dft", "energy_above_hull_meV_per_atom": 0, "band_gap_eV": 2.3, "magnetic_order": "ferromagnetic", "kind_of_order_is_decided_in_this_method": false}, "notes_on_the_results": {"notes": ["With 2% less and more volume (steps of 0.02 in ln V), and the shape and atoms relaxed, in the same magnetic order, the pressure changes by +1.18 and −1.07 GPa, which is a bulk modulus of 56.0 GPa. Each 1% of volume changes a by 0.24%, b by 0.38% and c by 0.29%, and the angles too.", "The r²SCAN+U gap changes by +15 meV when squeezed and by −13 meV when stretched, so dE/d ln V is −0.70 eV and dE/dP is 12.5 meV per GPa.", "The least direct gap changes by +16 meV when squeezed and by −15 meV when stretched, so its dE/d ln V is −0.79 eV and its dE/dP is 14.0 meV per GPa.", "The integral of the spin density's size, which is 0.09 μB per atom, changes by −0.16% when squeezed and by +0.18% when stretched, so d ln m/d ln V is 0.09. The net moment doesn't change.", "A slope of under 1 eV in the volume is within the method's error, so even its sign is unsure.", "The remaining notes are on the crystal's structure and ground state.", "The crystal's relaxation began in space group C2 with 28 atoms in the primitive cell, and ended within 0.03 Å of the higher symmetry of space group C2/c.", "The magnetic order is undecided, since the lowest states are too close to rank with confidence."]}, "run_times": {"this_property": ["r²SCAN+U relaxation in a fixed cell, 7 runs (28 atoms, 108 k-points, spin-polarised): from 31 s (1 step) to 2.4 min (6 steps) on 16 vCPUs, summing to 9.0 min.", "r²SCAN+U single point with band energies, 3 runs (28 atoms, 108 k-points, spin-polarised): from 33 s to 40 s (both of those: bands at 34 k-points) on 16 vCPUs (AMD EPYC), summing to 1.9 min.", "Together these used 2.9 vCPU-hours."]}}